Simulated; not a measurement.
{"material": "amorphous SiO₂/largely crystalline HfO₂ with an oxide layer of 75% Tb and 25% P", "family": "dipole layers between amorphous silica and largely crystalline hafnia", "design": {"dopant": "Tb", "codopant": "P", "share": 25}, "added_cations_1e14_per_cm2": {"P": 1.81, "Tb": 5.44}, "method": "Learned potentials made this structure. NEP89 quenched the two films, and PET-MAD relaxed them, and then, with every mass set to 25 u, melted the middle of the stack at 5000 K, held it at 3200 K for 4.5 ps, cooled it to 1400 K in 9 ps and then to 100 K, and relaxed it. r²SCAN in our DFT code at 500 eV (PAW, Γ point, dipole correction) then relaxed it for up to 12 steps, towards 0.12 eV/Å. Atoms tagged 0 stayed where the potentials put them, and those tagged 2 moved as one body. The undoped stacks' and crystalline oxides' values were calculated beforehand in our DFT code, with the same PAW files. A threshold shift is the vacuum step of a blank, which is the same stack with a layer of HfO₂, less this stack's. The learned potential is poor for open 4f shells, so it melted Y in place of Tb, and only the DFT relaxation tells the two apart. There Tb is trivalent, with its 4f electrons held in the core, so their levels are left out of the gap. In trials with P alone, no chain of bonds joined the silica to the hafnia in 3 of 16 cells. The shift of such a cell is that of two separate faces with the oxide between them, and not of a bonded gate stack.", "check_against_measurements": "This method missed its check: for six elements, differences between mean shifts were 0.32 V off, where 0.25 was allowed and predicting no change gives 0.44. That supports a large change's direction, and not its size. The other quantities are unchecked. No measured shift was compared for P. No measured shift was compared for Tb.", "limits": "There is no silicon channel, gate metal or fixed charge, and the layer was put at the interface by hand. The potentials have no explicit long-range electrostatics. PET-MAD's energies favour large dipoles more than r²SCAN's do, so it probably exaggerates differences between layers. The slab's free faces can set its gap. The melt's height is fixed by an assumed volume for each oxide, which the added thickness mostly repeats.", "note": "This is one small glass. Its step scatters from glass to glass by 0.6 to 1.2 V, depending on the layer, so only the mean of many is a prediction. A state's shares are as our DFT code divides it among the atoms, and another division would give other shares.", "caution": "Some of these results are doubtful; see the notes after them.", "zero_of_the_shifts": "The blank only adds HfO₂ to HfO₂, which should shift nothing, yet its vacuum step lies 0.26 ± 0.05 V from that of the stack with no layer, for an unknown cause. So the zero of these shifts is unsure by about that much, and those from the blank were mostly more negative than the measured ones.", "threshold_shift_of_all_cells_V": {"mean": -0.314, "standard_error": 0.079, "cells": 126, "mean_from_the_stack_with_no_layer": -0.048}, "r2SCAN": {"vacuum_step_hafnia_less_silica_eV": -1.221, "slab_gap_eV": 4.498, "highest_filled_state_shares": {"O": 0.95, "Si": 0.0, "Hf": 0.05, "Tb": 0.0, "P": 0.0}, "lowest_empty_state_shares": {"O": 0.41, "Si": 0.0, "Hf": 0.59, "Tb": 0.0, "P": 0.0}, "threshold_shift_V": -0.144, "largest_force_left_eV_per_angstrom": 0.067, "dopants": {"P": {"effective_coordination_number": 3.96, "oxygen_bond_angstrom": 1.538, "share_of_its_oxygens_on_Si": 0.38, "share_of_its_oxygens_on_Hf": 0.12}, "Tb": {"effective_coordination_number": 5.05, "oxygen_bond_angstrom": 2.253, "share_of_its_oxygens_on_Si": 0.44, "share_of_its_oxygens_on_Hf": 0.48}}, "Si_O_Si_bridges": 41, "oxygens_on_one_Si": 14, "O_O_bonds": 0}, "structure_from_the_learned_potentials": {"cell_angstrom": [10.5, 10.5, 30.0], "elements": "O O O O O Si Si O Si Si Si Si O O O O O O Si O O O Si O Si Si O Si Si O O O O O O Si O O O O Si O O O O Si Si Si O O O Si Si Si O O O O O O O Si O O O Si O O Si Si O O Hf O O O Hf Hf O O O O Hf O O Hf O O Hf O Hf O O O Hf O O O O O Hf Hf O O O O O O O Hf O O O O O O O Hf Hf Hf Hf O O O O O Hf O O Hf Hf O O Hf Hf O O Hf Hf O Hf Hf O O Tb P Tb O O O O P Tb O Tb O O Tb O O O O O O Tb O", "tags": "0001110111010010110000111011001110100011000101001010110000100111100011111221121121211121112222111222211222222112111211222111222222121121121112211111111111111111111111", "positions_angstrom": [[0.65, 7.372, 8.925], [7.923, 1.244, 9.154], [8.606, 9.774, 6.141], [1.139, 1.642, 11.448], [3.079, 10.439, 11.099], [8.017, 6.704, 10.251], [7.054, 9.508, 6.583], [6.799, 6.741, 11.353], [7.929, 2.844, 9.507], [5.26, 7.147, 11.603], [3.577, 5.791, 7.516], [4.626, 10.062, 11.243], [9.646, 9.429, 8.448], [1.666, 3.479, 5.589], [8.976, 7.978, 10.432], [0.365, 2.667, 7.687], [8.19, 4.156, 12.889], [2.018, 6.617, 11.486], [6.63, 6.561, 7.319], [2.725, 1.775, 7.21], [2.504, 6.864, 6.916], [7.392, 6.573, 8.763], [1.555, 3.09, 12.094], [2.601, 3.966, 11.125], [10.406, 7.711, 15.142], [6.426, 0.661, 8.891], [5.54, 0.425, 10.225], [9.28, 4.17, 11.599], [10.016, 9.482, 6.88], [9.395, 3.806, 5.816], [9.14, 2.933, 10.589], [8.928, 5.466, 10.719], [5.107, 10.228, 12.764], [0.58, 0.2, 6.697], [1.102, 8.328, 16.1], [1.262, 1.297, 7.7], [8.175, 3.65, 8.129], [7.003, 2.709, 5.89], [6.611, 3.397, 10.242], [2.086, 2.85, 13.552], [0.353, 3.848, 6.54], [1.536, 0.612, 9.129], [5.041, 6.431, 7.607], [6.809, 0.19, 14.775], [3.737, 4.37, 6.77], [1.893, 7.194, 13.077], [5.783, 1.675, 6.199], [3.136, 2.977, 6.205], [9.439, 8.896, 14.68], [4.432, 2.27, 5.472], [2.343, 8.683, 13.452], [7.929, 3.869, 6.542], [2.875, 5.493, 10.611], [1.566, 0.287, 10.682], [6.676, 9.743, 8.156], [6.801, 7.912, 6.414], [5.627, 1.62, 7.833], [6.175, 0.134, 5.757], [4.798, 8.472, 10.86], [0.434, 5.36, 7.157], [0.163, 8.031, 6.464], [10.276, 8.568, 9.666], [0.6, 9.46, 10.762], [4.457, 5.788, 11.112], [5.924, 2.182, 13.167], [0.928, 6.899, 7.37], [2.892, 5.455, 8.947], [7.207, 5.324, 6.432], [5.652, 0.788, 13.882], [8.615, 3.717, 14.479], [0.259, 4.096, 12.179], [0.466, 6.905, 13.807], [10.201, 2.396, 19.023], [1.613, 0.003, 22.515], [10.357, 8.108, 24.525], [6.941, 9.052, 20.608], [6.865, 7.561, 18.886], [3.36, 1.42, 22.999], [10.425, 9.156, 20.236], [1.742, 6.461, 18.848], [6.862, 0.05, 24.47], [3.404, 9.108, 20.733], [10.358, 6.668, 23.002], [4.207, 1.034, 14.83], [5.166, 8.719, 18.807], [8.657, 5.068, 20.38], [5.109, 7.783, 22.712], [3.38, 1.158, 20.813], [1.593, 10.315, 20.327], [5.157, 4.94, 14.095], [5.11, 9.256, 24.1], [8.62, 5.255, 22.516], [3.359, 0.051, 24.472], [8.606, 7.781, 22.714], [3.503, 2.155, 19.087], [2.005, 9.141, 18.645], [0.659, 0.783, 15.629], [6.856, 8.109, 24.528], [5.109, 2.534, 22.708], [6.861, 5.299, 24.471], [5.11, 4.006, 24.099], [1.51, 5.266, 20.429], [6.918, 6.369, 20.582], [10.362, 5.3, 24.475], [3.36, 5.301, 24.473], [3.36, 8.111, 24.526], [8.621, 0.003, 22.516], [1.612, 5.253, 22.516], [10.362, 0.049, 24.473], [8.97, 5.055, 17.0], [10.344, 6.339, 20.98], [8.61, 2.532, 22.713], [3.371, 6.387, 20.891], [1.547, 1.478, 18.96], [8.563, 1.124, 18.776], [1.609, 7.781, 22.715], [5.178, 3.566, 18.711], [3.382, 7.724, 19.246], [3.358, 6.671, 23.001], [6.857, 6.67, 23.002], [1.61, 9.256, 24.101], [4.83, 6.198, 18.743], [6.951, 1.112, 20.894], [9.092, 2.19, 14.484], [5.114, 0.007, 22.515], [10.362, 2.859, 24.523], [8.61, 9.255, 24.101], [6.858, 2.86, 24.524], [1.612, 2.532, 22.711], [1.612, 4.005, 24.1], [8.652, 10.142, 20.29], [3.362, 2.859, 24.525], [8.421, 8.812, 18.528], [5.012, 4.966, 20.306], [6.859, 1.422, 23.0], [9.237, 6.111, 18.778], [10.298, 1.127, 20.824], [8.613, 4.005, 24.1], [5.224, 10.104, 20.448], [7.109, 6.091, 17.424], [6.837, 2.38, 19.321], [10.361, 1.418, 22.999], [5.111, 5.256, 22.514], [8.337, 3.697, 18.698], [8.852, 0.257, 15.413], [4.412, 6.263, 14.257], [2.248, 9.949, 15.319], [9.71, 6.799, 16.311], [5.247, 1.05, 19.039], [5.618, 2.45, 16.389], [10.46, 3.876, 20.324], [4.198, 2.027, 16.096], [5.518, 4.819, 16.661], [3.109, 3.905, 20.106], [0.066, 7.89, 18.298], [3.459, 1.139, 17.124], [7.54, 4.204, 15.619], [5.904, 3.936, 12.151], [2.937, 6.091, 13.815], [0.05, 3.557, 17.4], [6.783, 3.849, 20.697], [5.051, 7.282, 13.227], [3.331, 3.301, 15.99], [9.904, 4.524, 15.041], [0.972, 2.934, 15.397], [4.53, 6.71, 15.686]]}, "structure_after_r2SCAN": {"cell_angstrom": [10.5, 10.5, 30.0], "elements": "O O O O O Si Si O Si Si Si Si O O O O O O Si O O O Si O Si Si O Si Si O O O O O O Si O O O O Si O O O O Si Si Si O O O Si Si Si O O O O O O O Si O O O Si O O Si Si O O Hf O O O Hf Hf O O O O Hf O O Hf O O Hf O Hf O O O Hf O O O O O Hf Hf O O O O O O O Hf O O O O O O O Hf Hf Hf Hf O O O O O Hf O O Hf Hf O O Hf Hf O O Hf Hf O Hf Hf O O Tb P Tb O O O O P Tb O Tb O O Tb O O O O O O Tb O", "tags": "0001110111010010110000111011001110100011000101001010110000100111100011111221121121211121112222111222211222222112111211222111222222121121121112211111111111111111111111", "positions_angstrom": [[0.65, 7.372, 8.925], [7.923, 1.244, 9.154], [8.606, 9.774, 6.141], [1.233, 1.534, 11.48], [3.114, 10.254, 11.05], [8.057, 6.639, 10.246], [7.054, 9.508, 6.583], [6.867, 6.642, 11.363], [8.001, 2.824, 9.482], [5.313, 6.997, 11.554], [3.577, 5.791, 7.516], [4.663, 9.855, 11.129], [9.646, 9.429, 8.448], [1.666, 3.479, 5.589], [8.981, 7.938, 10.423], [0.365, 2.667, 7.687], [8.317, 3.814, 12.727], [2.138, 6.506, 11.419], [6.63, 6.561, 7.319], [2.725, 1.775, 7.21], [2.504, 6.864, 6.916], [7.392, 6.573, 8.763], [1.705, 3.013, 11.996], [2.7, 3.828, 10.96], [10.355, 7.349, 14.9], [6.426, 0.661, 8.891], [5.505, 0.353, 10.174], [9.422, 4.074, 11.485], [10.016, 9.482, 6.88], [9.395, 3.806, 5.816], [9.32, 2.895, 10.412], [9.0, 5.412, 10.698], [5.302, 9.9, 12.591], [0.58, 0.2, 6.697], [1.038, 7.903, 15.89], [1.262, 1.297, 7.7], [8.175, 3.65, 8.129], [7.003, 2.709, 5.89], [6.712, 3.367, 10.249], [2.372, 2.837, 13.404], [0.353, 3.848, 6.54], [1.536, 0.612, 9.129], [5.041, 6.431, 7.607], [6.89, -0.167, 14.7], [3.737, 4.37, 6.77], [1.969, 7.009, 13.006], [5.783, 1.675, 6.199], [3.136, 2.977, 6.205], [9.322, 8.504, 14.558], [4.432, 2.27, 5.472], [2.464, 8.435, 13.508], [7.929, 3.869, 6.542], [2.974, 5.382, 10.571], [1.615, 0.2, 10.664], [6.676, 9.743, 8.156], [6.801, 7.912, 6.414], [5.627, 1.62, 7.833], [6.175, 0.134, 5.757], [4.817, 8.268, 10.717], [0.434, 5.36, 7.157], [0.163, 8.031, 6.464], [10.265, 8.55, 9.66], [0.606, 9.417, 10.754], [4.553, 5.617, 11.068], [6.149, 1.85, 13.031], [0.928, 6.899, 7.37], [2.892, 5.455, 8.947], [7.207, 5.324, 6.432], [5.817, 0.446, 13.719], [8.763, 3.179, 14.223], [0.397, 4.001, 12.077], [0.475, 6.678, 13.537], [10.575, 1.816, 18.55], [1.978, -0.646, 22.073], [10.723, 7.459, 24.083], [7.34, 8.432, 20.203], [7.318, 6.975, 18.507], [3.726, 0.771, 22.557], [10.812, 8.579, 19.797], [2.088, 5.863, 18.416], [7.227, -0.599, 24.028], [3.726, 8.493, 20.247], [10.724, 6.019, 22.56], [4.278, 0.71, 14.49], [5.559, 8.075, 18.417], [8.991, 4.432, 19.993], [5.474, 7.134, 22.27], [3.744, 0.522, 20.395], [1.973, 9.72, 19.867], [5.199, 4.775, 14.071], [5.475, 8.607, 23.658], [8.986, 4.605, 22.074], [3.725, -0.598, 24.03], [8.972, 7.131, 22.272], [3.875, 1.583, 18.722], [2.42, 8.61, 18.072], [0.809, 0.336, 15.687], [7.221, 7.46, 24.086], [5.475, 1.885, 22.266], [7.226, 4.65, 24.029], [5.475, 3.357, 23.657], [1.872, 4.648, 19.994], [7.19, 5.734, 20.196], [10.728, 4.65, 24.033], [3.725, 4.652, 24.031], [3.726, 7.461, 24.084], [8.986, -0.646, 22.074], [1.977, 4.604, 22.074], [10.727, -0.601, 24.031], [9.122, 4.535, 16.648], [10.711, 5.727, 20.518], [8.976, 1.882, 22.271], [3.724, 5.79, 20.455], [1.916, 0.921, 18.569], [8.913, 0.567, 18.231], [1.974, 7.132, 22.273], [5.539, 2.973, 18.386], [3.742, 7.106, 18.767], [3.724, 6.022, 22.559], [7.223, 6.021, 22.56], [1.976, 8.607, 23.659], [5.09, 5.542, 18.325], [7.368, 0.475, 20.442], [9.272, 1.665, 14.256], [5.48, -0.642, 22.073], [10.727, 2.21, 24.081], [8.976, 8.606, 23.659], [7.224, 2.211, 24.082], [1.978, 1.882, 22.27], [1.978, 3.356, 23.658], [9.014, 9.582, 19.837], [3.728, 2.21, 24.083], [8.762, 8.338, 18.09], [5.377, 4.377, 19.927], [7.224, 0.772, 22.558], [9.297, 5.668, 18.457], [10.62, 0.533, 20.358], [8.979, 3.356, 23.658], [5.595, 9.458, 20.006], [7.31, 5.597, 16.982], [7.192, 1.796, 18.921], [10.727, 0.769, 22.557], [5.476, 4.607, 22.072], [8.646, 3.146, 18.294], [8.924, -0.163, 15.477], [4.422, 6.098, 14.211], [2.449, 9.45, 15.58], [9.79, 6.287, 15.992], [5.622, 0.449, 18.651], [5.745, 2.051, 16.016], [10.794, 3.276, 19.887], [4.346, 1.548, 15.817], [5.639, 4.368, 16.383], [3.453, 3.296, 19.74], [0.36, 7.268, 17.956], [3.833, 0.493, 16.827], [7.688, 3.632, 15.362], [5.964, 3.695, 12.172], [2.968, 5.855, 13.745], [0.383, 3.172, 17.109], [7.166, 3.209, 20.338], [5.064, 7.104, 13.179], [3.378, 2.734, 15.985], [10.044, 4.011, 14.777], [1.125, 2.442, 15.14], [4.514, 6.529, 15.644]]}, "notes_on_the_results": {"known_limit": "Where our DFT code holds a lanthanide's 4f shell in the core, it uses pslibrary's PAW files with an added f projector. That projector was set by agreement with VASP, so a repeat in VASP isn't wholly independent. "}, "run_times": ["melt and quench of 2 cells with the learned potential PET-MAD, 64 runs (166 atoms): 2,420 to 5,360 s each on 4 vCPUs (AMD EPYC, Intel Xeon).", "r²SCAN relaxation in our DFT code, 128 runs (166 atoms): 146 to 1,028 s each on 16 vCPUs (AMD EPYC, Intel Xeon).", "HSE06 single point in our DFT code, 4 runs (166 atoms): 544 to 955 s each on 16 vCPUs (AMD EPYC, Intel Xeon)."]}